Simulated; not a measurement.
{"formula": "Bi", "space_group": "C2/m", "property": "electron–phonon coupling and superconductivity", "method": {"name": "An attempt at harmonic phonons and their coupling to the electrons by linear response in r²SCAN, without spin–orbit coupling", "program": "dft", "known_error": "In our tests, several metals that have been made had an imaginary phonon in PBEsol, and of the 48 that didn't, three had one in r²SCAN."}, "notes": ["The run wasn't on the structure given, but on the one to which it relaxes again in r²SCAN without dispersion forces."], "caution": "The crystal's structure or ground state is in some doubt; see the notes after the results.", "values": {"electron_phonon_coupling_lambda": null, "superconducting_temperature_K": null}, "structure": {"cell": {"a": 6.79, "b": 6.233, "c": 3.318, "beta": 109.23}, "sites": [["Bi", "4i", 0.2411, 0, 0.1223]], "relaxed_in": "r²SCAN+rVV10", "starting_structure": "a calculated one from the Materials Project"}, "ground_state": {"method": "r²SCAN+rVV10", "program": "dft", "energy_above_hull_meV_per_atom": 66, "magnetic_order": "none"}, "notes_on_the_results": {"notes": ["No value is given. r²SCAN relaxes it to a rather different crystal.", "In r²SCAN it has an imaginary harmonic phonon, of 2.6i meV at q = (0, 0.25, 0.25) in the reciprocal axes of the cell that it relaxes to, in another space group. The crystal may distort, or be held by its atoms' own motion, or the functional may be wrong. A mode this small can also come from too few k-points. In that phonon, Bi has 100% of the atoms' mean square displacement. Of the mean square motion between Bi and its nearest neighbours (Bi), 50% is along the bonds and the rest across them. The run stops at the first phonon past about 2.5i meV, so any that it hadn't reached may be more strongly imaginary.", "The remaining notes are on the crystal's structure and ground state.", "Started from a learned potential's guess instead, DFT relaxes the crystal into another form, with space group Pm-3m and 33.80 Å³ per atom, which is 13 meV per atom lower.", "Another structure of this formula, a measured one (COD 9009658) in space group R-3m, lies 66 meV per atom below the crystal."]}, "run_times": {"this_property": ["r²SCAN single point (2 atoms, 144 k-points): 11 s on 4 vCPUs (Intel Xeon).", "r²SCAN relaxation, 3 runs (2 atoms): from 9 s (1,296 k-points, 4 steps) to 26 s (1,500 k-points, 18 steps) on 16 vCPUs (AMD EPYC), summing to 47 s.", "r²SCAN DFPT electron–phonon coupling with its ground state, Boltzmann resistivity and Eliashberg equations, stopped early after an imaginary phonon (2 atoms, 432 k-points, 16-point q-mesh): 2.4 min on 16 vCPUs (AMD EPYC).", "Together these used 52 vCPU-minutes."]}}